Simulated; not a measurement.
{"film": "amorphous In–Ga–Zn oxide (In:Ga:Zn = 2:3:1)", "defect": "an added O₂ molecule", "method": "Plane-wave PAW DFT in our DFT code, at the one k-point (¼, ¼, ¼) and at the film's own fixed lattice. r²SCAN found the structures, with the middle of a smooth cutoff at 330 eV in the searches and then at 540 eV. HSE06, DD-PBE0 and HISS are single points at those structures, at 510 eV. DD-PBE0 has 1/ε∞ = 0.282 of exact exchange, by the film's calculated ε∞, and HISS is a double range-separated hybrid. An even number of electrons was relaxed without spin, and then tested for a lower magnetic state in r²SCAN, but not in the hybrids. \"HSE06, relaxed\" is no single point, but has each structure converged again in HSE06. At each charge DFT relaxed starting structures about the site. Where a first round of those gave a form of the wanted sort, with an even number of electrons, a learned potential proposed more. The lowest form of that sort was taken, which needn't be the lowest in the cell. Where hops were searched, it then settled, step by step, into any lower minimum that it reaches with its charge kept, either over less than 0.2 eV or, if that minimum is no hop away, by a way no higher than its lowest hop. The film wasn't annealed about it. The two added O stay bonded: as a molecule at 0, a superoxide at −1 and a peroxide at −2. Unlike other even forms, the molecule was relaxed with spin, as a triplet, and has to keep at least 1.4 of its spin of 2 on its own atoms. Two separate added O may lie lower, and so may the charge −4, as two oxide ions. The first starts lay within about 3.5 Å of the chosen O, and were followed wherever they relaxed to. No dispersion correction was added, which would lower a molecule's energy in the film. Its turning and rattling are treated as harmonic vibrations, which is crude in a wide void. A formation energy has the Fermi level at the same method's conduction edge, counts O from ½O₂ at rest, and has Kumagai and Oba's correction for a charge's images. A level (q/q′) is the Fermi level at which those charges' lowest forms tie. Unless they say otherwise, levels are counted from the same method's conduction edge in the perfect cell, with its atoms at rest, so a positive one is in the band. The valence edge is that cell's highest filled level, and a level under it means that the holes would rather be in the band. Two charges' forms may lie at different places, and what is calculated from both then includes the energy of that move. A site that has no such form, as one that traps nothing, has no value. Two sites that lead to one form count once. Each quantity is over the sites that have it in all the methods shown, if there are at least four, and a method that lacks over a fifth of its sites isn't shown. Any groups are by the metals about the defect's anion, or for a level or a filling about the O that was taken out.", "film's_making": "The film is modelled by 8 cubic, periodic and stoichiometric cells of 174 atoms, with no surface and no hydrogen of their own. A learned potential cooled each from a melt, at 10 K/ps from 1,900 to 700 K, at no pressure. r²SCAN relaxed the cells to zero pressure, though a cube keeps a shear stress of about 1 GPa, and aged them: it put a vacancy (neutral, and +2) or a proton at each O, or a hydride beside each metal atom, relaxed, undid that and relaxed again, and kept any form that was over 0.04 eV lower with no O–O or metal–metal bond. A wider search can still find lower ones. A sputtered or ALD film isn't made so, and its structure may differ.", "known_errors": {"levels": "At 30 sites of ten such defects in three compositions, r²SCAN's search was repeated with up to twice the starts and other random shakes. Of their 55 forms, 51 kept their energy within 0.05 eV. The other four differed by 0.3 to 0.5 eV (20 to 35% of r²SCAN's mean gap), two each way, so a search can miss a lower form. In cells four times as large, relaxed again in r²SCAN at the lower cutoff and with no new search, 55 formation energies moved by 0.13 eV, and 39 levels by 0.12 (root mean squares; both about 9% of that gap). Those of charged added O, of two holes and of two trapped electrons moved by up to 0.5. At the same structures, 16 r²SCAN levels differed in VASP by 0.04 eV, and 47 formation energies by 0.08 (root mean squares; 3 and 6% of that gap). From each method's conduction edge, 27 two-electron levels of added O, and of N, F or Cl in an O's place, lay on average 0.60 eV higher in r²SCAN than in the RPA with G₀W₀'s edge, and 0.42 higher in HSE06 (20 and 14% of G₀W₀'s gap). DD-PBE0's and HISS's differed from the RPA's by 2 and 4% of it (root mean squares)."}, "lab_check": {"levels": "No energy or level of this defect in an amorphous film was compared with a measurement, so those and their trends with composition are unchecked. We found no sound measured energy of a peroxide of In, Ga or Zn. In crystals, the enthalpies of making Li₂O₂, SrO₂ and BaO₂ from their metals' oxides and O₂ were compared with measured ones, at 298 K and with r²SCAN's harmonic modes. HSE06's were too high by 0.29 eV for each added O (a root mean square; 49% of their size), which misses our bar of 0.2 eV, DD-PBE0's by 49%, HISS's by 41% and r²SCAN's by 27%. HSE06's changes between metals were off by 17% of the measured changes, within our bar of 50%. HSE06's gap of amorphous InGaZnO₄ is 21% under measured ones, and DD-PBE0's and HISS's are 8 to 9% over."}, "density_g/cm³": 5.81, "sites": "8 in 8 cells, each an O that was chosen beside its cell's widest void", "of_which_had_their_hops_searched,_and_so_could_settle_lower": 8, "mean_gap_eV": {"r²SCAN": 1.55, "HSE06": 2.67, "DD-PBE0": 3.68, "HISS": 3.62, "HSE06, relaxed": 2.73}, "sites_with_a_form_from_r²SCAN's_search,_by_charge": {"0": 8, "−1": 8, "−2": 8}, "sites_with_both_even_charges,_by_the_stablest_at_the_conduction_edge": {"r²SCAN": {"−2": 8}, "HSE06": {"−2": 8}, "DD-PBE0": {"−2": 8}, "HISS": {"−2": 8}, "HSE06, relaxed": {"−2": 7}}, "the level (0/−2) from the conduction edge, in eV": {"sites": 7, "mean": {"r²SCAN": -0.46, "HSE06": -0.67, "DD-PBE0": -1.11, "HISS": -1.12, "HSE06, relaxed": -0.71}, "standard_deviation": {"r²SCAN": 0.15, "HSE06": 0.16, "DD-PBE0": 0.15, "HISS": 0.13, "HSE06, relaxed": 0.16}, "least": {"r²SCAN": -0.6, "HSE06": -0.86, "DD-PBE0": -1.29, "HISS": -1.28, "HSE06, relaxed": -0.9}, "most": {"r²SCAN": -0.19, "HSE06": -0.36, "DD-PBE0": -0.82, "HISS": -0.92, "HSE06, relaxed": -0.4}}, "the level (0/−1) from the conduction edge, in eV": {"sites": 7, "mean": {"r²SCAN": -0.38, "HSE06": -0.6, "DD-PBE0": -1.05, "HISS": -1.12, "HSE06, relaxed": -0.65}, "standard_deviation": {"r²SCAN": 0.19, "HSE06": 0.23, "DD-PBE0": 0.23, "HISS": 0.21, "HSE06, relaxed": 0.23}, "least": {"r²SCAN": -0.67, "HSE06": -0.94, "DD-PBE0": -1.38, "HISS": -1.46, "HSE06, relaxed": -0.99}, "most": {"r²SCAN": -0.15, "HSE06": -0.3, "DD-PBE0": -0.75, "HISS": -0.82, "HSE06, relaxed": -0.37}}, "the level (−1/−2) from the conduction edge, in eV": {"sites": 8, "mean": {"r²SCAN": -0.52, "HSE06": -0.72, "DD-PBE0": -1.14, "HISS": -1.11, "HSE06, relaxed": -0.75}, "standard_deviation": {"r²SCAN": 0.24, "HSE06": 0.26, "DD-PBE0": 0.26, "HISS": 0.27, "HSE06, relaxed": 0.25}, "least": {"r²SCAN": -1.04, "HSE06": -1.23, "DD-PBE0": -1.67, "HISS": -1.68, "HSE06, relaxed": -1.24}, "most": {"r²SCAN": -0.19, "HSE06": -0.38, "DD-PBE0": -0.82, "HISS": -0.82, "HSE06, relaxed": -0.41}}, "the correlation energy U, which is the second electron's level less the first's, in eV": {"sites": 7, "mean": {"r²SCAN": -0.16, "HSE06": -0.14, "DD-PBE0": -0.12, "HISS": -0.01, "HSE06, relaxed": -0.13}, "standard_deviation": {"r²SCAN": 0.34, "HSE06": 0.38, "DD-PBE0": 0.39, "HISS": 0.43, "HSE06, relaxed": 0.36}, "least": {"r²SCAN": -0.89, "HSE06": -0.93, "DD-PBE0": -0.92, "HISS": -0.86, "HSE06, relaxed": -0.87}, "most": {"r²SCAN": 0.17, "HSE06": 0.31, "DD-PBE0": 0.35, "HISS": 0.57, "HSE06, relaxed": 0.3}}, "the formation energy at charge 0, in eV": {"sites": 7, "mean": {"r²SCAN": 0.6, "HSE06": 1.04, "DD-PBE0": 1.03, "HISS": 1.0, "HSE06, relaxed": 1.03}, "standard_deviation": {"r²SCAN": 0.31, "HSE06": 0.41, "DD-PBE0": 0.4, "HISS": 0.41, "HSE06, relaxed": 0.4}, "least": {"r²SCAN": -0.09, "HSE06": 0.15, "DD-PBE0": 0.14, "HISS": 0.12, "HSE06, relaxed": 0.14}, "most": {"r²SCAN": 0.81, "HSE06": 1.3, "DD-PBE0": 1.29, "HISS": 1.3, "HSE06, relaxed": 1.29}}, "the formation energy at charge −1, in eV": {"sites": 8, "mean": {"r²SCAN": 0.25, "HSE06": 0.47, "DD-PBE0": 0.01, "HISS": -0.09, "HSE06, relaxed": 0.41}, "standard_deviation": {"r²SCAN": 0.3, "HSE06": 0.36, "DD-PBE0": 0.37, "HISS": 0.42, "HSE06, relaxed": 0.35}, "least": {"r²SCAN": -0.27, "HSE06": -0.2, "DD-PBE0": -0.68, "HISS": -0.9, "HSE06, relaxed": -0.25}, "most": {"r²SCAN": 0.58, "HSE06": 0.86, "DD-PBE0": 0.39, "HISS": 0.28, "HSE06, relaxed": 0.78}}, "the formation energy at charge −2, in eV": {"sites": 8, "mean": {"r²SCAN": -0.27, "HSE06": -0.25, "DD-PBE0": -1.13, "HISS": -1.2, "HSE06, relaxed": -0.34}, "standard_deviation": {"r²SCAN": 0.25, "HSE06": 0.28, "DD-PBE0": 0.29, "HISS": 0.32, "HSE06, relaxed": 0.28}, "least": {"r²SCAN": -0.58, "HSE06": -0.57, "DD-PBE0": -1.5, "HISS": -1.71, "HSE06, relaxed": -0.66}, "most": {"r²SCAN": 0.05, "HSE06": 0.15, "DD-PBE0": -0.74, "HISS": -0.86, "HSE06, relaxed": 0.04}}}